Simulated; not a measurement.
{"formula": "C18H24Au2Cl2N8P2", "space_group": "P-1", "property": "orbital make-up of the electronic states", "method": {"name": "r²SCAN+rVV10, with Löwdin's projections of the states", "program": "our DFT code", "known_error": "In our tests on 61 crystals, our DFT code and VASP agreed within 0.05 eV on a centre and 1 point on a share nine times in ten, but another choice of orbitals often changes a share by 10 to 60% of itself, and typically moves a centre by 0.1 eV, or by 0.3 for an early metal's d and 0.7 for a metal's p."}, "notes": ["Our DFT code projects the states on free atoms' orbitals, made orthogonal by Löwdin's method, and our own script averages over energy, so counts and shares are approximate.", "A shell's centre is the mean energy of the middle 80% of its filled states, over all its element's atoms, and its marks are the means around their 10% and 90% points. Its count includes its share of the bonds, so a formally empty shell has one too.", "What a shell has below the lowest energy that is counted, as in the 2s bands of N, O and F, is left out, so its count can be short.", "Energies are from the valence-band top, and states are counted down to −12 eV. A shell may have gaps between its marks, so its centre is a mean and needn't be a level. Weight in a distant band can pull a mark far out, and the centre too.", "The shares of the highest filled and the lowest empty state are means over any states that are degenerate with them. Those within 0.3 eV can differ, since a flatter band nearby can outweigh that state.", "The rest of the states lies in shells that aren't named, such as most elements' outer s, or in no orbital, as between the atoms. Most metals' empty p shells aren't projected on, so their neighbours' counts and shares take in part of that weight.", "These states are calculated without spin–orbit coupling, which would split Au 5d.", "The remaining notes are on the crystal's structure and ground state.", "In a crystal of molecules, the gap in r²SCAN+rVV10 was typically 35 to 45% narrower than by G₀W₀ in our tests."], "structure": {"cell": {"a": 7.582, "b": 9.167, "c": 9.78, "alpha": 107.05, "beta": 104.81, "gamma": 98.67}, "sites": [["Au", "2i", 0.1091, 0.4822, 0.1775], ["C", "2i", 0.0219, 0.9212, 0.998], ["C", "2i", 0.0434, 0.7923, 0.6338], ["C", "2i", 0.2574, 0.2083, 0.2992], ["C", "2i", 0.2638, 0.1736, 0.5127], ["C", "2i", 0.3554, 0.2287, 0.0423], ["C", "2i", 0.3848, 0.7149, 0.0106], ["C", "2i", 0.4047, 0.5239, 0.7745], ["C", "2i", 0.4354, 0.1736, 0.4896], ["C", "2i", 0.4984, 0.1471, 0.8827], ["P", "2i", 0.1725, 0.246, 0.1266], ["N", "2i", 0.1517, 0.1978, 0.3918], ["N", "2i", 0.3366, 0.1133, 0.9162], ["N", "2i", 0.4305, 0.1951, 0.3563], ["N", "2i", 0.477, 0.6633, 0.9097], ["H", "2i", 0.0529, 0.908, 0.1083], ["H", "2i", 0.0615, 0.6903, 0.6673], ["H", "2i", 0.0754, 0.7768, 0.5289], ["H", "2i", 0.1384, 0.8988, 0.7221], ["H", "2i", 0.143, 0.9069, 0.959], ["H", "2i", 0.2123, 0.16, 0.6025], ["H", "2i", 0.2465, 0.6499, 0.997], ["H", "2i", 0.2789, 0.453, 0.7788], ["H", "2i", 0.3725, 0.558, 0.6746], ["H", "2i", 0.4768, 0.9308, 0.2135], ["H", "2i", 0.4386, 0.84, 0.4387], ["H", "2i", 0.5095, 0.4545, 0.7696], ["Cl", "2i", 0.057, 0.7306, 0.2531]], "relaxed_in": "r²SCAN+rVV10", "starting_structure": "a measured one from the Crystallography Open Database"}, "values": {"filled_shells": {"Au 5d": {"electrons_per_atom": 9.6, "centre_eV": -2.7, "lower_mark_eV": -4.7, "upper_mark_eV": -1.4}, "C 2p": {"electrons_per_atom": 2.9, "centre_eV": -4.96, "lower_mark_eV": -9.1, "upper_mark_eV": -0.6}, "P 3p": {"electrons_per_atom": 2.7, "centre_eV": -4.94, "lower_mark_eV": -8.9, "upper_mark_eV": -2.0}, "N 2p": {"electrons_per_atom": 3.3, "centre_eV": -4.18, "lower_mark_eV": -9.3, "upper_mark_eV": -1.2}, "H 1s": {"electrons_per_atom": 0.7, "centre_eV": -5.67, "lower_mark_eV": -9.3, "upper_mark_eV": -3.3}, "Cl 3p": {"electrons_per_atom": 5.6, "centre_eV": -2.05, "lower_mark_eV": -4.4, "upper_mark_eV": -1.0}}, "shares_within_0.3_eV_of_the_valence_band_top_percent": {"C 2p": 80, "N 2p": 5, "Cl 3p": 2, "P 3p": 2, "Au 5d": 2, "H 1s": 1, "the rest": 8}, "shares_within_0.3_eV_of_the_conduction_band_bottom_percent": {"C 2p": 24, "N 2p": 18, "P 3p": 10, "H 1s": 6, "Cl 3p": 4, "Au 5d": 3, "the rest": 36}, "shares_of_the_highest_filled_state_percent": {"C 2p": 74, "N 2p": 6, "P 3p": 3, "Au 5d": 3, "Cl 3p": 2, "H 1s": 1, "the rest": 11}, "shares_of_the_lowest_empty_state_percent": {"C 2p": 21, "N 2p": 17, "P 3p": 11, "H 1s": 6, "Cl 3p": 4, "Au 5d": 3, "the rest": 38}}, "ground_state": {"method": "r²SCAN+rVV10", "program": "our DFT code", "energy_above_hull_meV_per_atom": 250, "magnetic_order": "none"}, "run_times": {"this_property": ["Our DFT code, r²SCAN+rVV10 single point with density of states (56 atoms, 36 k-points, 392-point k-mesh for the density of states): 5.9 min on 16 vCPUs (Intel Xeon)."]}}